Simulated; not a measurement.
{"formula": "Ba4Ga4SnSe12", "space_group": "P-42_1c", "property": "band gap under pressure", "method": {"name": "r²SCAN+rVV10, from cells of slightly less and more volume with the shape and atoms relaxed, at 0 K", "program": "dft", "known_error": "In our tests of r²SCAN on nine mostly stiff crystals without moments, the gap's dE/d ln V was on average 1.0 eV from the measured one and its dE/dP 7 meV per GPa, though a soft crystal's error per GPa can be many times that."}, "notes": ["The slopes leave out spin–orbit coupling, which can change them.", "The remaining notes are on the crystal's structure and ground state.", "The gap in r²SCAN+rVV10 is typically 20 to 30% too narrow, by our tests.", "With spin–orbit coupling a gap in r²SCAN+rVV10 is usually too narrow, so it needn't be nearer the real one than the gap without."], "caution": "The crystal's structure or ground state is in some doubt; see the notes after the results.", "values": {"gap_slope_with_pressure_meV_per_GPa": 41.6, "gap_slope_with_log_volume_eV": -1.52, "least_direct_gap_slope_with_log_volume_eV": -1.58, "hydrostatic_bulk_modulus_GPa": 36.5}, "structure": {"cell": {"a": 13.663, "c": 6.487}, "sites": [["Ba", "8e", 0.0207, 0.3062, 0.4534], ["Ga", "8e", 0.1431, 0.7556, 0.9477], ["Sn", "2a", 0, 0, 0], ["Se", "8e", 0.0138, 0.6417, 0.9559], ["Se", "8e", 0.0919, 0.8947, 0.7422], ["Se", "8e", 0.1961, 0.794, 0.2924]], "relaxed_in": "r²SCAN+rVV10", "starting_structure": "a measured one from the Crystallography Open Database"}, "ground_state": {"method": "r²SCAN+rVV10", "program": "dft", "energy_above_hull_meV_per_atom": 0, "band_gap_eV": 1.93, "band_gap_with_spin_orbit_eV": 1.8, "magnetic_order": "none"}, "notes_on_the_results": {"notes": ["With 2% less and more volume (steps of 0.02 in ln V), and the shape and atoms relaxed, the pressure changes by +0.76 and −0.70 GPa, which is a bulk modulus of 36.5 GPa. Each 1% of volume changes a by 0.35% and c by 0.30%.", "The r²SCAN+rVV10 gap changes by +28 meV when squeezed and by −33 meV when stretched, so dE/d ln V is −1.52 eV and dE/dP is 41.6 meV per GPa.", "The least direct gap changes by +31 meV when squeezed and by −33 meV when stretched, so its dE/d ln V is −1.58 eV and its dE/dP is 43.4 meV per GPa.", "The remaining notes are on the crystal's structure and ground state.", "The ground state's band edges weren't searched for again with spin–orbit coupling, so its gap with that may be too wide."]}, "run_times": {"this_property": ["r²SCAN+rVV10 relaxation in a fixed cell, 5 runs (42 atoms, 32 k-points): from 39 s (1 step) to 2.4 min (6 steps) on 16 vCPUs (AMD EPYC), summing to 6.9 min.", "r²SCAN+rVV10 single point with band energies, 3 runs (42 atoms, 8 k-points, bands at 15 k-points): 38 to 54 s each on 16 vCPUs (AMD EPYC), summing to 2.2 min.", "Together these used 2.4 vCPU-hours."]}}